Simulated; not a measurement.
{"formula": "CaYO(BO3)", "space_group": "Pnma", "property": "band gap", "method": {"name": "HSE06, without phonons or spin–orbit coupling, but for the values that name the coupling", "program": "dft"}, "values": {"band_gap_eV": 6.06, "gap_type": "direct", "valence_top_at": "Γ", "conduction_bottom_at": "Γ", "least_direct_gap_eV": 6.06, "band_gap_with_spin_orbit_eV": 6.06}, "structure": {"cell": {"a": 10.445, "b": 3.58, "c": 9.599}, "sites": [["Ca", "4c", 0.0834, 0.25, 0.1698], ["Y", "4c", 0.1126, 0.25, 0.5875], ["B", "4c", 0.1997, 0.25, 0.8685], ["O", "4c", 0.0065, 0.25, 0.3856], ["O", "4c", 0.0676, 0.25, 0.8511], ["O", "4c", 0.2511, 0.25, 0.0006], ["O", "4c", 0.2761, 0.25, 0.7502]], "relaxed_in": "r²SCAN", "starting_structure": "a calculated one from the Materials Project"}, "ground_state": {"method": "r²SCAN", "program": "dft", "energy_above_hull_meV_per_atom": 0, "band_gap_eV": 4.95, "magnetic_order": "none"}, "notes_on_the_results": {"notes": ["Spin–orbit coupling doesn't change the gap in r²SCAN on this structure, and so is taken not to change HSE06's."], "on_the_method": {"known_error": "In our tests on 19 crystals other than halides to which it gave over 6 eV, HSE06 missed the measured gap, mostly an edge of absorption, by 0.65 eV on average, and was usually too narrow."}}, "run_times": {"this_property": ["HSE06 single point with band energies (28 atoms, 24 k-points, bands at 4 k-points): 29 s on 16 vCPUs (AMD EPYC).", "r²SCAN+SOC single point with band energies (28 atoms, 32 k-points, with a search for the band edges over many further k-points): 32 s on 16 vCPUs (AMD EPYC).", "Together these used 16 vCPU-minutes.", "Of these, the runs added for a study of the band edges with spin–orbit coupling (methods run: r²SCAN+SOC) used 8.5 vCPU-minutes.", "A calculation may also rest on runs that weren't added for it."]}}